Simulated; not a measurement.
{"stack_from_the_bottom_up": "Ru(0001) | about 7.5 Cl atoms per nm² | RuAl(110)", "subject": "The electrical resistance and the adhesion of a join that holds foreign atoms, such as an etch, a precursor or the air leaves, as at the floor of a via in a chip's wiring.", "series": ["Ru(0001) | about 7.5 Cl atoms per nm² | another conductor (what changes is that conductor, and with it the match of the lattices)", "RuAl(110) | about 7.5 Cl atoms per nm² | another conductor (what changes is that conductor, and with it the match of the lattices)", "About 7.5 foreign atoms per nm² between Ru(0001) and RuAl(110) (what changes is their element)"], "method": {"structure": "Plane-wave PAW r²SCAN in our DFT code, at 0 K, with a smooth cutoff centred on 450 eV and no spin–orbit coupling. The slab has 164 atoms and 98 Å², with vacuum beyond it and a dipole correction. Its crystals share one plane lattice, at which each bulk was relaxed along the normal. Each lead's outer planes keep that bulk's spacing, and the upper ones move as one block. The rest was relaxed with 8 k-points in the plane and 0.2 eV of Gaussian smearing, without spin.", "search": "The learned potentials PET-MAD-XS and PET-MAD proposed forms, in 3,510 relaxations and short anneals. Those varied each crystal's translation and twin, the foreign atoms' places, those of a compound's unlike atoms, and the number of each lead's atoms at its face (by whole formula units), which come from or go to its bulk. The first, independent searches ended 0.17, 0.31, 0.51 and 0.91 J/m² over PET-MAD's lowest, and others went on from their forms, so a lower one may well exist. r²SCAN relaxed 12 forms, and the lowest that kept both leads' crystals whole is given. The faces, their orientation and the repeat were chosen, and the foreign atoms were kept at the join and from forming a gas's molecules, so their loss wasn't tried.", "resistance": "Landauer transmission at zero bias between two semi-infinite perfect crystals, from plane-wave PAW DFT in our DFT code, in r²SCAN, PBEsol and LAK (the meta-GGA of Lebeda, Aschebrock and Kümmel), all on one structure. The junction's potential comes from a slab of 319 atoms, with about 15 Å or more of each crystal, k-points that span 38 Å or more, a Gaussian smearing of 0.1 eV and no search for lower electronic states. Each crystal's potential comes from a bulk run of its own. The plane waves fade out smoothly around 450 eV in r²SCAN, 390 eV in PBEsol and 570 eV in LAK. The conductance per area, G, is averaged over the electrons' energies at 300 K, with the atoms at rest, and is summed over 58 inequivalent k-points in r²SCAN, on a fixed mesh of 14×8. With G₁ and G₂ the perfect crystals' ballistic conductances, the specific resistance is 1/G − (1/G₁ + 1/G₂)/2, a formula that takes the arriving electrons' directions to be randomised. 1 fΩ m² is 10⁻¹⁵ Ω m².", "adhesion": "The work of separation is the least that was found for a cut at the join, with the foreign atoms free to take any place on either face, so a fast crack may need more. The leads' atoms only relax after each such move, though that can rebuild a face. None comes from or goes to the bulk on parting, so the faces keep any vacancies of the join. The potentials relaxed 1,057 partings, and r²SCAN their best 6. Those came from two independent searches, whose works differed by 0.05 J/m² (2.6%). They tried other places for the foreign atoms only in cuts that ran among them or within about a plane of the nearest, though then from any depth, and only relaxed the other cuts. Each half keeps the stack's plane lattice, and was shaken and relaxed by r²SCAN, with no other search for reconstructions. The energies are single points with 18 k-points and 0.15 eV of smearing, extrapolated to none, each with a search for lower electronic states, which tries other magnetic orders in r²SCAN only. PBEsol and RPBE use r²SCAN's structures, scaled evenly to their own mean volume of the two leads."}, "checks_and_errors": {"resistance": "This method missed its lab check. On sharp joins of 27 pairs of elemental metals, the main method differed from the resistances measured in cold, mostly sputtered multilayers by a factor of 1.8 on average, with 16 too high, and several off by over threefold. A magnet counted by a quarter of the sum of its two spins' resistances. Without the 4 pairs that mix most in those samples the mean factor was 1.6. Where two pairs' measurements differ by over 75%, it ordered them rightly 83% of the time. Through a layer of h-BN it was many orders of magnitude under the one measurement, whose transferred sheet may not have been in clean contact. We found no usable measurement for a conducting liner, a residue or a compound's join. As a second code, SIESTA with TBtrans repeated 88 of our smaller junctions in PBEsol, on the same structures and by the same formula. Of those, 53 had a liner or residue, and 81 were drawn at random. It gave no result on 2 more. It hadn't finished 2 more. Our DFT code's whole resistance differed from SIESTA's by a median 1.9%, and by at most 17%.", "adhesion": "Works of adhesion missed our lab check, on 12 similar pairs, nearly all with Cu. Clean cells at 0 K differed from the measurements, most of which were made hot, by 99% of their size on average (10 too high).", "our_tests_of_these_stacks": "In 12 stacks, longer leads with refined k-points moved the resistance by under 4%, but by 9% through graphene. In eight, denser k-points moved the work by under 1%. The structure is far less sure. Nearly tied forms have differed twofold in resistance. In ten such joins a repeat of 1.6 to 2 times the area, with nearly the same amount, changed the resistance by a median 11% and by up to 33%. It changed the work by a median 11% and by up to 43%, except that the weakest join's doubled. Those changes include any misses of the searches. In 12 drawn at random, a search of twice the effort from another seed ended over 0.01 J/m² lower twice and higher twice, by up to 0.09 J/m² (about 4% of a typical work). ", "limits": "A join with foreign atoms is in the lowest form that was found with the conductors' faces free to rearrange, and not as a process would leave it. Leads of one conductor are aligned or twinned, so their clean join has no ordinary grain boundary and little or no resistance, whereas two conductors' has its own. The repeat is too small for wide islands. Semilocal functionals can make an oxide or a halide conduct too well."}, "layers_in_r²SCAN": {"lower Ru": {"crystal": "hcp", "surface_cells": 15, "principal_strains_in_the_plane_percent": [2.0, 0.9], "strain_along_the_normal_percent": -0.8}, "Cl": {"atoms": {"Cl": 7}, "atoms_per_nm2": 7.2, "range_of_their_heights_A": 3.02}, "upper RuAl": {"crystal": "CsCl type", "surface_cells": 8, "principal_strains_in_the_plane_percent": [-0.9, -1.9], "strain_along_the_normal_percent": 1.0, "least_angle_between_its_closest_rows_and_those_of_the_crystal_below_deg": 0}, "atoms_added_to_the_lower_and_the_upper_lead's_perfect_face": [2, 0]}, "resistance": {"by_method": {"r²SCAN": {"specific_resistance_fOhm_m2": 2.7, "conductance_per_fOhm_m2": 0.2969, "perfect_crystal's_ballistic_conductance_per_fOhm_m2": {"lower Ru": 1.66, "upper RuAl": 1.35}, "percent_of_channels_reflected": {"lower Ru": 82.2, "upper RuAl": 78.1}, "percent_that_must_reflect_for_want_of_a_channel_at_the_same_wavevector_of_this_cell": {"lower Ru": 19.0, "upper RuAl": 0.0}, "change_in_the_resistance_on_every_other_k_point_percent": 0.7}, "PBEsol": {"specific_resistance_fOhm_m2": 2.54, "conductance_per_fOhm_m2": 0.3116, "perfect_crystal's_ballistic_conductance_per_fOhm_m2": {"lower Ru": 1.66, "upper RuAl": 1.36}, "percent_of_channels_reflected": {"lower Ru": 81.2, "upper RuAl": 77.1}, "percent_that_must_reflect_for_want_of_a_channel_at_the_same_wavevector_of_this_cell": {"lower Ru": 18.0, "upper RuAl": 0.0}, "change_in_the_resistance_on_every_other_k_point_percent": 0.3}, "LAK": {"specific_resistance_fOhm_m2": 2.89, "conductance_per_fOhm_m2": 0.2809, "perfect_crystal's_ballistic_conductance_per_fOhm_m2": {"lower Ru": 1.67, "upper RuAl": 1.34}, "percent_of_channels_reflected": {"lower Ru": 83.2, "upper RuAl": 79.1}, "percent_that_must_reflect_for_want_of_a_channel_at_the_same_wavevector_of_this_cell": {"lower Ru": 20.0, "upper RuAl": 0.0}, "change_in_the_resistance_on_every_other_k_point_percent": 0.7}}, "range_across_methods_as_percent_of_their_mean": 12.9, "what_it_adds_to_a_via_of_10_by_10_nm_in_r²SCAN_ohm": 27.0}, "adhesion": {"the weakest cut": {"work_of_separation_J_m2": {"r²SCAN": 1.89, "PBEsol": 2.05, "RPBE": 1.32}, "Cl_atoms_on_each_half": {"lower": 3, "upper": 4}, "outer_layers_of_each_relaxed_half_ending_at_its_face": {"lower": "15 Ru / 7 Ru + 2 Al + 1 Cl / 2 Cl", "upper": "8 Al + 8 Ru / 6 Al + 3 Ru / 4 Cl"}, "work_functions_of_the_parted_faces_in_r²SCAN_eV": {"lower half": 4.69, "upper half": 5.14}}}, "other_low_forms": [{"r²SCAN_energy_over_the_given_form_J_m2": 0.005, "atoms_added_to_the_lower_and_the_upper_lead's_perfect_face": [3, 0], "r²SCAN_specific_resistance_fOhm_m2": 2.85}, {"r²SCAN_energy_over_the_given_form_J_m2": 0.014, "atoms_added_to_the_lower_and_the_upper_lead's_perfect_face": [3, 0], "r²SCAN_specific_resistance_fOhm_m2": 2.75}], "with_copper_for_comparison": {"Cu(111) | about 7.5 Cl atoms per nm² | Cu(111)": {"specific_resistance_fOhm_m2": {"r²SCAN": 3.69, "PBEsol": 2.92, "LAK": 4.34}, "work_of_separation_J_m2": {"r²SCAN": 0.26, "PBEsol": 0.26}}}, "bonds_and_charges_in_r²SCAN": {"Cl": {"its_atoms": {"Cl": {"atoms": 7, "mean_bader_charge_e": -0.69, "mean_hirshfeld_moment_muB": 0.0}}, "their_neighbours": {"Cl-Al": {"shortest_A": 2.21, "within_2.68_A": {"for_each_atom": 1.0, "mean_A": 2.35}}, "Cl-Cl": {"shortest_A": 2.88}, "Cl-Ru": {"shortest_A": 2.35, "within_2.96_A": {"for_each_atom": 1.9, "mean_A": 2.49}}}, "the_leads'_atoms_within_its_range_of_heights": {"Ru": {"atoms": 10, "mean_bader_charge_e": -0.91, "mean_hirshfeld_moment_muB": 0.0}, "Al": {"atoms": 8, "mean_bader_charge_e": 1.98, "mean_hirshfeld_moment_muB": 0.0}}, "the_leads'_atoms_that_it_touches_beyond_that_range": {"Ru": {"atoms": 9, "mean_bader_charge_e": -0.51, "mean_hirshfeld_moment_muB": 0.0}, "Al": {"atoms": 2, "mean_bader_charge_e": 2.12, "mean_hirshfeld_moment_muB": 0.0}}}, "the leads' deeper relaxed planes": {"lower Ru": {"Ru": {"atoms": 30, "mean_bader_charge_e": 0.01, "mean_hirshfeld_moment_muB": 0.0}}, "upper RuAl": {"Ru": {"atoms": 13, "mean_bader_charge_e": -2.35, "mean_hirshfeld_moment_muB": -0.02}, "Al": {"atoms": 14, "mean_bader_charge_e": 2.11, "mean_hirshfeld_moment_muB": 0.0}}}, "net_bader_charge_e_per_nm2": {"Cl": -4.9}}, "notes": ["From the bottom up, the repeat's layers of atoms around the Cl are 15 Ru / 15 Ru / 6 Ru + 4 Cl + 2 Al (over 1.0 Å) / 1 Cl / 6 Al + 4 Ru + 2 Cl / 8 Al + 8 Ru / 8 Al + 8 Ru, with 2.1, 2.2, 1.1, 1.2, 2.1 and 2.1 Å between their mean heights. The plane there that the fewest bonds between the leads' atoms cross has 33% as many as in the lower crystal, counting a bond as fading from 2.72 to 3.04 Å.", "On parting, 1 Ru of the leads moved by over 1 Å (up to 2.6), and the work includes whatever that rebuilding gains.", "r²SCAN found moments of up to 0.3 μB in the stack and 0.4 μB in the upper half, counting the slab's far faces. The other methods' single points lost them, so those moments may be an artefact of r²SCAN."], "structure": {"about": "The relaxed slab. Its first 30 atoms and its next 32 are perfect crystal, which the lower and the upper lead continue.", "cell_A": [[7.2308, 0.0, 0.0], [2.4954, 13.5278, 0.0], [0.0, 0.0, 35.0]], "atoms_A": [["Ru", -0.001, 0.002, 8.614], ["Ru", 2.576, 0.903, 8.614], ["Ru", 5.153, 1.805, 8.614], ["Ru", 0.499, 2.707, 8.614], ["Ru", 3.075, 3.609, 8.614], ["Ru", 5.652, 4.511, 8.614], ["Ru", 0.998, 5.413, 8.614], ["Ru", 3.574, 6.315, 8.614], ["Ru", 6.151, 7.216, 8.614], ["Ru", 1.497, 8.118, 8.614], ["Ru", 4.073, 9.02, 8.614], ["Ru", 6.65, 9.922, 8.614], ["Ru", 1.996, 10.824, 8.614], ["Ru", 4.572, 11.726, 8.614], ["Ru", 7.149, 12.628, 8.614], ["Ru", 8.702, 12.324, 6.5], ["Ru", 4.047, 13.226, 6.5], ["Ru", 4.129, 0.6, 6.5], ["Ru", 6.705, 1.501, 6.5], ["Ru", 2.051, 2.403, 6.5], ["Ru", 4.628, 3.305, 6.5], ["Ru", 7.204, 4.207, 6.5], ["Ru", 2.55, 5.109, 6.5], ["Ru", 5.127, 6.011, 6.5], ["Ru", 7.703, 6.913, 6.5], ["Ru", 3.049, 7.814, 6.5], ["Ru", 5.626, 8.716, 6.5], ["Ru", 8.202, 9.618, 6.5], ["Ru", 3.548, 10.52, 6.5], ["Ru", 6.125, 11.422, 6.5], ["Ru", 7.311, 10.289, 25.768], ["Ru", 7.247, 0.143, 25.768], ["Ru", 2.448, 3.525, 25.768], ["Ru", 4.879, 6.907, 25.768], ["Ru", 2.479, 8.598, 25.768], ["Ru", 4.911, 11.98, 25.768], ["Ru", 4.847, 1.834, 25.768], ["Ru", 7.279, 5.216, 25.768], ["Al", 2.495, 11.134, 25.768], ["Al", 2.432, 0.988, 25.768], ["Al", 4.863, 4.37, 25.768], ["Al", 7.295, 7.752, 25.768], ["Al", 4.895, 9.443, 25.768], ["Al", 7.327, 12.825, 25.768], ["Al", 7.263, 2.679, 25.768], ["Al", 2.464, 6.061, 25.768], ["Ru", 8.526, 11.98, 27.899], ["Ru", 1.232, 1.834, 27.899], ["Ru", 3.663, 5.216, 27.899], ["Ru", 6.095, 8.598, 27.899], ["Ru", 3.695, 10.289, 27.899], ["Ru", 3.631, 0.143, 27.899], ["Ru", 6.063, 3.525, 27.899], ["Ru", 8.495, 6.907, 27.899], ["Al", 3.711, 12.825, 27.899], ["Al", 3.647, 2.679, 27.899], ["Al", 6.079, 6.061, 27.899], ["Al", 8.51, 9.443, 27.899], ["Al", 6.111, 11.134, 27.899], ["Al", 6.047, 0.988, 27.899], ["Al", 1.248, 4.37, 27.899], ["Al", 3.679, 7.752, 27.899], ["Ru", 8.688, 12.367, 14.959], ["Ru", 4.002, 13.225, 15.006], ["Ru", 4.089, 0.594, 14.91], ["Ru", 6.719, 1.483, 14.906], ["Ru", 2.002, 2.447, 14.956], ["Ru", 4.613, 3.336, 14.913], ["Ru", 7.191, 4.215, 14.825], ["Ru", 7.71, 6.897, 14.854], ["Ru", 5.156, 6.015, 14.848], ["Ru", 3.049, 7.777, 14.947], ["Ru", 5.664, 8.74, 14.944], ["Ru", 8.206, 9.609, 15.014], ["Ru", 3.55, 10.541, 14.935], ["Ru", 6.126, 11.402, 15.001], ["Ru", 0.001, 0.002, 12.826], ["Ru", 2.549, 0.906, 12.848], ["Ru", 5.146, 1.812, 12.869], ["Ru", 0.5, 2.684, 12.845], ["Ru", 3.066, 3.601, 12.863], ["Ru", 5.642, 4.505, 12.844], ["Ru", 1.021, 5.408, 12.824], ["Ru", 3.568, 6.32, 12.857], ["Ru", 6.155, 7.235, 12.844], ["Ru", 1.513, 8.151, 12.88], ["Ru", 4.072, 9.011, 12.899], ["Ru", 6.665, 9.928, 12.857], ["Ru", 9.205, 10.835, 12.874], ["Ru", 4.58, 11.747, 12.855], ["Ru", 7.141, 12.601, 12.854], ["Ru", 8.698, 12.32, 10.721], ["Ru", 4.047, 13.223, 10.723], ["Ru", 4.124, 0.599, 10.72], ["Ru", 6.698, 1.497, 10.713], ["Ru", 2.051, 2.404, 10.718], ["Ru", 4.624, 3.296, 10.726], ["Ru", 7.204, 4.2, 10.724], ["Ru", 2.564, 5.104, 10.724], ["Ru", 5.123, 6.023, 10.728], ["Ru", 7.711, 6.925, 10.725], ["Ru", 3.054, 7.823, 10.731], ["Ru", 5.627, 8.729, 10.738], ["Ru", 8.201, 9.624, 10.73], ["Ru", 3.544, 10.518, 10.734], ["Ru", 6.123, 11.42, 10.722], ["Ru", 4.653, 11.857, 17.141], ["Ru", 9.709, 13.472, 17.177], ["Ru", 8.434, 11.884, 19.273], ["Ru", 3.63, 0.081, 19.238], ["Ru", 1.205, 1.735, 19.25], ["Ru", 7.157, 12.529, 17.076], ["Ru", 3.633, 10.273, 19.209], ["Al", 4.155, 9.206, 17.032], ["Al", 3.717, 7.876, 19.561], ["Al", 3.666, 12.808, 19.417], ["Al", 6.068, 0.859, 19.458], ["Al", 8.52, 9.413, 19.476], ["Al", 6.043, 11.053, 19.445], ["Al", 3.602, 2.534, 19.467], ["Ru", 4.966, 6.902, 21.469], ["Ru", 7.329, 10.286, 21.522], ["Ru", 7.23, 0.118, 21.503], ["Ru", 2.354, 3.578, 21.352], ["Ru", 7.276, 5.23, 21.448], ["Ru", 2.496, 8.613, 21.524], ["Ru", 4.917, 11.974, 21.48], ["Ru", 4.827, 1.815, 21.459], ["Al", 7.356, 7.788, 21.639], ["Al", 2.518, 11.136, 21.494], ["Al", 2.387, 0.994, 21.482], ["Al", 4.787, 4.288, 21.627], ["Al", 2.532, 6.156, 21.654], ["Al", 4.917, 9.456, 21.506], ["Al", 7.312, 12.808, 21.513], ["Al", 7.225, 2.638, 21.517], ["Ru", 6.076, 8.6, 23.652], ["Ru", 8.528, 11.98, 23.647], ["Ru", 1.242, 1.838, 23.623], ["Ru", 3.665, 5.219, 23.666], ["Ru", 1.274, 6.897, 23.676], ["Ru", 3.691, 10.305, 23.649], ["Ru", 3.633, 0.146, 23.638], ["Ru", 6.059, 3.521, 23.635], ["Al", 8.503, 9.437, 23.676], ["Al", 3.715, 12.832, 23.638], ["Al", 3.628, 2.686, 23.619], ["Al", 6.101, 6.052, 23.669], ["Al", 3.69, 7.762, 23.662], ["Al", 6.1, 11.138, 23.649], ["Al", 6.054, 0.988, 23.646], ["Al", 1.242, 4.363, 23.643], ["Cl", 1.578, 3.169, 17.288], ["Cl", 4.663, 3.623, 17.651], ["Cl", 5.636, 5.477, 19.724], ["Cl", 1.72, 5.207, 19.676], ["Cl", 7.369, 7.963, 18.276], ["Cl", 3.442, 6.809, 17.526], ["Al", 5.213, 1.521, 16.96], ["Ru", 2.517, 0.828, 17.05], ["Ru", 2.572, 5.107, 14.856], ["Ru", 6.681, 9.997, 17.138], ["Ru", 2.01, 10.9, 17.029], ["Cl", 6.747, 5.636, 16.7]]}, "run_times": ["r²SCAN relaxation of a bulk crystal, in our DFT code (2 atoms): 7 s on 8 vCPUs (AMD EPYC).", "r²SCAN relaxation of a bulk crystal, in our DFT code (2 atoms): 8 s on 16 vCPUs (AMD EPYC).", "r²SCAN relaxation of the bulk crystals on their common plane lattice, in our DFT code (2 atoms): 35 s on 16 vCPUs (AMD EPYC).", "search for the stack's forms with the learned potentials PET-MAD-XS and PET-MAD, 10 runs (162 to 168 atoms): 1,925 to 7,700 s each on 16 vCPUs (AMD EPYC, Intel Xeon).", "r²SCAN relaxation of the stack, in our DFT code, 12 runs (162 to 167 atoms): 18 to 31 s each on one H100.", "r²SCAN single point of a strained bulk crystal, in our DFT code, 2 runs (2 atoms): 35 to 67 s each on 16 vCPUs (AMD EPYC, Intel Xeon 6975P-C).", "r²SCAN single point, in our DFT code, 3 runs (164 to 165 atoms): 114 to 151 s each on one H100.", "search for the weakest cut with the learned potentials PET-MAD-XS and PET-MAD, 2 runs (164 atoms): 504 to 506 s each on 16 vCPUs (AMD EPYC).", "r²SCAN relaxation of one of the parted halves, in our DFT code, 12 runs (76 to 88 atoms): 119 to 1,215 s each on 16 vCPUs (AMD EPYC, Intel Xeon).", "r²SCAN single point, in our DFT code, 2 runs (77 to 87 atoms): 1,428 to 1,607 s each on 16 vCPUs (AMD EPYC).", "PBEsol relaxation of a bulk crystal, in our DFT code (2 atoms): 10 s on 8 vCPUs (AMD EPYC).", "PBEsol relaxation of a bulk crystal, in our DFT code (2 atoms): 9 s on 16 vCPUs (AMD EPYC).", "PBEsol single point, in our DFT code (87 atoms): 429 s on 16 vCPUs (AMD EPYC).", "RPBE relaxation of a bulk crystal, in our DFT code (2 atoms): 7 s on 8 vCPUs (AMD EPYC).", "RPBE relaxation of a bulk crystal, in our DFT code (2 atoms): 11 s on 16 vCPUs (AMD EPYC).", "RPBE single point, in our DFT code (87 atoms): 481 s on 16 vCPUs (AMD EPYC).", "PBEsol single point, in our DFT code, 2 runs (77 to 164 atoms): 14 to 26 s each on one H100.", "RPBE single point, in our DFT code, 2 runs (77 to 164 atoms): 16 to 33 s each on one H100.", "r²SCAN transmission in our DFT code, 3 runs (319 to 320 atoms): 228 to 237 s each on one H100.", "PBEsol transmission in our DFT code (319 atoms): 190 s on one H100.", "LAK transmission in our DFT code (319 atoms): 294 s on one H100."]}